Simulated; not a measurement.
{"formula": "MgCd3O4", "space_group": "Pmmm", "property": "point defect", "of": {"defect": "Cd on Mg's site"}, "method": {"name": "HSE06 supercell at one k-point, with the atoms held where r²SCAN left them after a search in PBEsol, and corrected for its size", "program": "VASP 6.6.1, with our DFT code for the band gap and the permittivities, and pydefect 0.10.1 for the correction"}, "notes": ["Charges from +2 to −2 were calculated, in a supercell of 80 atoms whose images lie 10.3 Å apart. There, at one mean-value k-point, away from Γ, VASP relaxed 16 defect structures with PBEsol, and then, with r²SCAN, the best at each charge that the defect held. A relaxation stops, often at its first step in the second functional, once it is predicted to gain under 4 meV more in the first or 8 meV in the second, and that gain is counted. One that runs out of steps may have up to 50 meV left. The size correction (after Kumagai and Oba) uses a static permittivity of 17 to 71 by axis.", "VASP then ran HSE06 on one of the defect's structures and on the perfect cell, with the atoms held. Those are the states that were stable in r²SCAN or might become so, and the hybrid hasn't tested any other charge. The valence-band top is the perfect cell's highest level, moved by r²SCAN's step from its k-point to the true top, and the gap of 1.3 eV is HSE06's by our DFT code.", "An electron that might trap itself beside it wasn't sought. Only the nearest neighbours are listed, so longer bonds may be left out.", "The remaining notes are on the crystal's structure and ground state.", "The gap of an oxide of Zn, Cd, In or tetravalent Sn in r²SCAN is often half the real one."], "caution": "Some of these results are doubtful; see the notes after them.", "structure": {"cell": {"a": 3.233, "b": 4.614, "c": 6.56}, "sites": [["Mg", "1a", 0, 0, 0], ["Cd", "1c", 0, 0, 0.5], ["Cd", "2t", 0.5, 0.5, 0.2448], ["O", "1e", 0, 0.5, 0], ["O", "1g", 0, 0.5, 0.5], ["O", "2s", 0.5, 0, 0.2247]], "relaxed_in": "r²SCAN", "starting_structure": "a calculated one from the Open Quantum Materials Database"}, "values": {"host_band_gap_eV": 1.29, "stable_charges": [0], "transition_levels": []}, "ground_state": {"method": "r²SCAN", "program": "our DFT code", "energy_above_hull_meV_per_atom": 66, "magnetic_order": "none"}, "notes_on_the_results": {"notes": ["The defect is neutral at every Fermi level, with no level found in the gap. No positive state was found to be stable in the gap. No negative state was found to be stable in the gap.", "Counting from the valence-band top, the study from r²SCAN's energies, in the same gap, has no level in the gap.", "At a charge of 0, it has 6 O at 2.32 to 2.46 Å, where Mg had 6 O at 2.19 to 2.31 Å.", "Another form of this crystal is 5 meV per atom lower, so this one may be unstable to a distortion that this supercell can't hold."], "on_the_method": {"known_error": "This sort of defect wasn't checked systematically, but donors' levels deeper than 0.1 eV were 0.3 eV from measured ones on average, and anion vacancies' 0.5 eV."}}, "run_times": {"this_property": ["Our DFT code, r²SCAN single point (8 atoms, 96 k-points): 7 s on 4 vCPUs (Intel Xeon).", "Our DFT code, HSE06 single point with band energies (8 atoms, 144 k-points, bands at 3 k-points): 56 s on 16 vCPUs (Intel Xeon).", "Our DFT code, r²SCAN single point with band energies (8 atoms, 250 k-points, bands at 4 k-points): 12 s on 4 vCPUs (Intel Xeon).", "Our DFT code, r²SCAN DFPT Γ-point phonons, permittivity and Born charges with their ground state (8 atoms, 360 k-points, further k-points of its own for the field's response): 77 s on 16 vCPUs (Intel Xeon).", "Our DFT code, r²SCAN DFPT Γ-point phonons with their ground state (8 atoms, 1,540 k-points): 74 s on 16 vCPUs (Intel Xeon).", "pydefect, finite-size charge corrections, 17 runs: 2 to 3 s each on 4 vCPUs (AMD EPYC), summing to 44 s.", "Its runs, timed or not, include those on the perfect crystal, and the semilocal search for the defect's structures."]}}